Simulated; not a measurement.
{"material": "amorphous HfSiO₄", "defect": "Hf in place of Si", "method": "These results are calculated by density functional theory, in the hybrid HSE06 unless a key names another functional. The film is modelled by 6 periodic cells, with no surface, which were chosen from 8 for a low energy, a wide gap and few dangling bonds. First the learned potential PET-MAD-S 1.6 quenched them from the melt at about 70 K/ps, with springs to keep hot anions from pairing. r²SCAN then aged each by keeping whichever of over 100 local disturbances lowered it, and r²SCAN+rVV10 relaxed it to zero stress. Plain r²SCAN then relaxed its atoms once more. Each site is a random Si atom of a cell. The film only relaxes about the defect, and isn't melted or annealed with it, so an impurity that was there during growth may be bonded otherwise. Our plane-wave PAW DFT code relaxed each charge at fixed volume and spin, first in r²SCAN (500 eV) from distorted starts and from the neighbouring charges' structures, and then in HSE06 (450 eV) from the best of those, at Γ. Spin–orbit coupling and zero-point motion are left out. Charged cells have Kumagai and Oba's correction, and vertical levels that of Gake et al., both in our own code, with the film's dielectric constants from perturbation theory in r²SCAN, at Γ in one to three of its cells.", "known_error": "In our tests, mostly on vacancies, H and main-group guests in oxides and nitrides, a site's thermodynamic level in HSE06 moved by 0.05 eV in VASP at the same structures (root mean square), by 0.2 in a cell four times as large, and by 0.2 with 60% more starts, which moved a mean of six sites by 0.1. Most hardly moved, and a few by 1 eV or more. Those starts moved HSE06's vertical levels by 0.4 eV, and formation energies in both HSE06 and r²SCAN by 0.2, apart from two sites in Si₃N₄. Where we compared them, HSE06's gaps of such cells lay from about 1.5 eV under measured ones (SiO₂ and AlN) to about 1 over (Nb₂O₅), so whether a level near an edge is in a real film's gap isn't settled.", "check_against_measurements": "In HSE06, eleven vertical levels in amorphous oxides were 0.9 eV from measured absorption, photoemission and detrapping energies (root mean square), which misses our bar of 0.6, though an absorption also has the attraction that these leave out. The error in a change was 1.2 eV, against 2.1 for predicting none. HSE06's thermodynamic levels in two silicate glasses failed against redox potentials in melts: under 80% of pairs were in order, and changes were worse than predicting none. A melt compensates each charge and these cells don't, and the errors follow the defect's charge, by about 1 eV for each unit.", "definitions": "A level is the Fermi level at which two relaxed charges are equal in energy, whatever barrier lies between them. A vertical level keeps the atoms of its first charge, and has no attraction between electron and hole. Each method's edges are its own highest filled and lowest empty levels of the same cell with nothing added. They can be tail states, and they and the film's own traps can lie on the miscoordinated atoms that a fast quench leaves. U is the level at which a charge gains an electron less that at which it loses one. It is given only at sites where every carrier is on or beside the defect, and the spin on the Hf changes in both steps with no bond between anions made or broken, so its mean needn't be the difference of the mean levels. A carrier counts as spread if under about half of it lies in a sphere of 15 atoms' volume. So small a cell can't hold a shallow, hydrogen-like state. A state with no unpaired electron is spin-restricted. Each method has its own state of each charge, which is the lowest that it found, except that one with a spread carrier has to be 0.7 eV lower to count, and one with a carrier trapped elsewhere 0.5 eV. Charges that weren't tried can be lower, as the film itself can trap further carriers. A bond is any contact within 0.45 Å of the covalent radii's sum that no third atom bridges at over 80°. Formation energies have the Fermi level at the method's own valence edge, and exchange atoms with hcp Hf and Si. They leave out what the glass itself gained, where undoing the defect shows a gain. If the Hf held all the change, its formal valence would be the charge plus 4.", "charges_tried": ["+1", "0", "−1"], "sites": 6, "levels": [{"charges": "+1/0", "above_valence_edge_in_hse06_ev": {"mean": 0.69, "standard_deviation": 0.2, "sites": 6}, "below_conduction_edge_in_hse06_ev": {"mean": 5.25, "standard_deviation": 0.24, "sites": 6}, "above_valence_edge_by_site_in_hse06_ev": [0.67, 0.38, 0.64, 1.0, 0.77, 0.68], "above_valence_edge_where_all_carriers_are_on_or_beside_the_defect_in_hse06_ev": {"mean": 0.63, "standard_deviation": 0.17, "sites": 4}, "above_valence_edge_in_r2scan_ev": {"mean": -0.01, "standard_deviation": 0.22, "sites": 6}, "notes_on_hse06": ["At 4 of the 6 sites the spin changes on the atoms beside the Hf, and hardly on the Hf itself.", "At 2 of the 6 sites a carrier lies mainly on the film's atoms beyond the defect's first neighbours at charge +1, in a trap that the film has anyway or that the defect made."]}, {"charges": "0/−1", "above_valence_edge_in_hse06_ev": {"mean": 5.27, "standard_deviation": 0.22, "sites": 6}, "below_conduction_edge_in_hse06_ev": {"mean": 0.67, "standard_deviation": 0.2, "sites": 6}, "above_valence_edge_by_site_in_hse06_ev": [5.1, 5.7, 5.18, 5.33, 5.12, 5.22], "above_valence_edge_in_r2scan_ev": {"mean": 4.38, "standard_deviation": 0.22, "sites": 6}, "notes_on_hse06": ["At all 6 sites a carrier lies mainly on the film's atoms beyond the defect's first neighbours at charge −1, in a trap that the film has anyway or that the defect made."]}], "vertical_levels": [{"from_charge": "+1", "to_charge": "0", "above_valence_edge_in_hse06_ev": {"mean": 2.46, "standard_deviation": 0.27, "sites": 4}, "below_conduction_edge_in_hse06_ev": {"mean": 3.45, "standard_deviation": 0.33, "sites": 4}, "above_valence_edge_by_site_in_hse06_ev": [2.54, 2.07, null, null, 2.64, 2.61], "notes_on_hse06": ["At 2 of the 6 sites there is no value, as a carrier lay away from the defect, the orbital nearest the gap wasn't the defect's, the changed state wasn't found on it, or a calculation failed. The mean leaves such sites out."]}], "states_in_hse06": [{"charge": "+1", "sites_by_where_its_carriers_lie": {"on or beside the defect": 4, "some trapped elsewhere in the film": 2}, "sites_where_it_is_the_lowest_of_the_charges_tried_somewhere_in_the_gap": 6, "sites_by_unpaired_electrons": {"1": 6}, "sites_by_element_with_most_spin": {"O": 6}, "the_guests_spin_and_bonds_are_of": "the 4 of these sites with no carrier elsewhere", "spin_on_the_added_Hf_where_the_state_has_unpaired_electrons": {"mean": -0.02, "standard_deviation": 0.0, "sites": 4}, "bonds_of_the_added_Hf": {"O": {"mean_number": 5.5, "mean_length_angstrom": 2.11}}, "formation_energy_in_r2scan_ev": {"mean": -0.66, "standard_deviation": 0.51, "sites": 6}}, {"charge": "0", "sites_where_it_is_the_lowest_of_the_charges_tried_somewhere_in_the_gap": 6, "sites_by_unpaired_electrons": {"0": 6}, "bonds_of_the_added_Hf": {"O": {"mean_number": 4.8, "mean_length_angstrom": 2.04}}, "formation_energy_in_r2scan_ev": {"mean": -0.67, "standard_deviation": 0.31, "sites": 6}}, {"charge": "−1", "sites_by_where_its_carriers_lie": {"some trapped elsewhere in the film": 6}, "sites_where_it_is_the_lowest_of_the_charges_tried_somewhere_in_the_gap": 6, "sites_by_unpaired_electrons": {"1": 6}, "sites_by_element_with_most_spin": {"Hf": 6}, "spin_on_the_added_Hf_where_the_state_has_unpaired_electrons": {"mean": 0.0, "standard_deviation": 0.0, "sites": 6}, "bonds_of_the_added_Hf": {"O": {"mean_number": 4.8, "mean_length_angstrom": 2.03}}, "formation_energy_in_r2scan_ev": {"mean": 3.71, "standard_deviation": 0.39, "sites": 6}}], "film": {"cells": 6, "atoms_in_a_cell": {"Hf": 18, "O": 72, "Si": 18}, "atoms_of_all_its_cells_by_number_of_bonds_in_r2scan": {"Hf": {"5": 20, "6": 59, "7": 25, "8": 4}, "O": {"2": 219, "3": 196, "4": 17}, "Si": {"4": 107, "5": 1}}, "density_in_r2scan_rvv10_g_per_cm3": 5.42, "static_dielectric_constant_in_r2scan": 9.19, "electronic_dielectric_constant_in_r2scan": 3.09, "gap_in_hse06_ev": 5.94, "gap_in_r2scan_ev": 4.77, "cells_found_to_trap_one_hole_stably_with_nothing_added_in_hse06": "6 of 6", "level_of_that_hole_above_valence_edge_in_hse06_ev": {"mean": 0.82, "standard_deviation": 0.19, "sites": 6}, "cells_found_to_trap_one_electron_stably_with_nothing_added_in_hse06": "6 of 6", "level_of_that_electron_above_valence_edge_in_hse06_ev": {"mean": 5.36, "standard_deviation": 0.13, "sites": 6}}, "run_times": ["a batch of r²SCAN relaxations in our DFT code, 81 runs (108 atoms): 13 to 788 s each on 16 vCPUs (AMD EPYC).", "a batch of HSE06 relaxations in our DFT code, 36 runs (108 atoms): 52 to 1,433 s each on 16 vCPUs (AMD EPYC).", "a batch of HSE06 single points in our DFT code, 4 runs (108 atoms): 46 to 55 s each on 16 vCPUs (AMD EPYC)."]}